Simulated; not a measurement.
{"formula": "Rb2NbI6", "space_group": "C2/m", "property": "electric field gradients and quadrupole couplings", "method": {"name": "r²SCAN+rVV10", "program": "dft", "known_error": "In our tests on 74 crystals, none a known magnet or with a U, 83 quadrupole couplings lay typically 10% from the measured ones, but small ones can be far off, and in four salts with nearly degenerate d orbitals Fe's Mössbauer splittings were mostly 1.6 to 3 times too large."}, "notes": ["The gradients are for atoms at rest. Vzz is the tensor's principal value of largest size. A coupling is the size of eQVzz/h, for the isotope's tabulated quadrupole moment Q (Stone, IAEA, INDC(NDS)-0833, 2021). A site's number counts its element's sites in the structure's order.", "Spin–orbit coupling is left out, which can move the gradients at and beside I. In our tests it moved some heavy elements' by next to nothing, and Bi's in Bi₂Se₃ by over half.", "The gradients are those of the magnetic state, whose order, uneven filling of the orbitals or slight distortion can give a site a gradient or an asymmetry that the structure's symmetry forbids. Where it makes a site's atoms differ, the largest is given. An NQR line leaves out the hyperfine field of that order, which would split it.", "The remaining notes are on the crystal's structure and ground state.", "Without a U, the gap in r²SCAN+rVV10 of a compound with moments on an open d shell can be several times too narrow.", "r²SCAN+rVV10 can choose the wrong magnetic order, or give one to a crystal that really has none."], "caution": "The crystal's structure or ground state is in some doubt; see the notes after the results.", "values": {"sites": {"Rb": {"Vzz_1e21_V_per_m2": -1.1, "asymmetry": 0.17, "isotope": "87Rb", "quadrupole_coupling_size_MHz": 3.54, "highest_NQR_line_MHz": 1.78}, "Nb": {"Vzz_1e21_V_per_m2": 10.8, "asymmetry": 0.09, "isotope": "93Nb", "quadrupole_coupling_size_MHz": 83.3, "highest_NQR_line_MHz": 13.9}, "I1": {"Vzz_1e21_V_per_m2": 23.2, "asymmetry": 0.14, "Vzz_axis": "towards a neighbouring Nb", "isotope": "127I", "quadrupole_coupling_size_MHz": 385, "highest_NQR_line_MHz": 115}, "I2": {"Vzz_1e21_V_per_m2": 26.7, "asymmetry": 0.28, "Vzz_axis": "towards a neighbouring Nb", "isotope": "127I", "quadrupole_coupling_size_MHz": 444, "highest_NQR_line_MHz": 131}}}, "structure": {"cell": {"a": 13.298, "b": 8.225, "c": 8.548, "beta": 128.71}, "sites": [["Rb", "4i", 0.2475, 0, 0.7292], ["Nb", "2a", 0, 0, 0], ["I", "4i", 0.2628, 0, 0.3116], ["I", "8j", 0.0343, 0.2414, 0.8013]], "relaxed_in": "r²SCAN+rVV10", "starting_structure": "a calculated one, made by putting other elements into a structure from the Materials Project or the Crystallography Open Database and relaxing it with the learned potential PET-OMat"}, "ground_state": {"method": "r²SCAN+rVV10", "program": "dft", "energy_above_hull_meV_per_atom": 0, "magnetic_order": "antiferromagnetic", "kind_of_order_is_decided_in_this_method": false}, "notes_on_the_results": {"notes": ["By Löwdin's projections, I1's p orbital along the axis of Vzz holds 1.65 electrons, and the two across it 1.83 each on average; I2's p orbital along the axis of Vzz holds 1.66 electrons, and the two across it 1.88 each on average. These counts move charge from anions to cations, so they compare only between sites with like neighbours, and to about 0.03 electron. In our tests such counts followed large changes of a gradient, but not always those of about 10%.", "The remaining notes are on the crystal's structure and ground state.", "The crystal's relaxation began in space group Fm-3m with 9 atoms in the primitive cell, and didn't keep that symmetry.", "The magnetic order is undecided, since the lowest states are too close to rank with confidence.", "The gap depends on the order: in r²SCAN+rVV10 and on the same k-points, another state, with a net moment of 1.0 μB per formula unit, has a gap that is 0.18 eV narrower.", "The ground state's band edges weren't searched for again with spin–orbit coupling, so its gap with that may be too wide."]}, "run_times": {"this_property": ["r²SCAN+rVV10 single point with electric field gradients (36 atoms, 36 k-points, spin-polarised): 3.8 min on 16 vCPUs (AMD EPYC).", "r²SCAN+rVV10 single point (36 atoms, 36 k-points, spin-polarised): 3.6 min on 16 vCPUs (AMD EPYC).", "Together these used 2.0 vCPU-hours."]}}